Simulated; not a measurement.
{"formula": "Ag4PuF10", "space_group": "I4/m", "property": "magnetic ground state among collinear orders", "method": {"name": "r²SCAN", "program": "dft", "known_error": "On compounds of Ce, Yb and the actinides in our tests, it told rightly whether a magnet has a net moment or is an antiferromagnet in 29 of 41, and gave moments to 30 of 43 that have no magnetic order."}, "notes": ["The moments are spins alone, and a site's is that within a sphere whose radius is about 0.4 of its atom's shortest bond.", "A label such as F1 counts that element's sites, in the structure's order.", "The values with spin–orbit coupling rest on a further run, with no atom moved and the spins started along c. All the others leave it out. A small change in an actinide's spin doesn't show that the coupling matters little.", "The polarisation is averaged over about 0.1 eV.", "A partly filled 5f shell has several states in r²SCAN, and a calculation can end in one that is up to 0.1 eV per atom above the lowest, with another gap and another ranking of the magnetic orders.", "The moments on plutonium are the spins alone, without the orbital moment, which opposes the spin and is usually as large or larger. The real moments on plutonium, and their order, may be quite different, or they may vanish.", "Without a U, r²SCAN can turn an insulating oxide or halide with moments into a metal.", "r²SCAN can give a metal moments that are too large, or that the real one lacks, and can choose the wrong order."], "caution": "Some of these results are doubtful; see the notes after them.", "structure": {"cell": {"a": 8.743, "c": 5.518}, "sites": [["Ag", "8h", 0.1934, 0.4115, 0], ["Pu", "2a", 0, 0, 0], ["F", "4d", 0, 0.5, 0.25], ["F", "16i", 0.1173, 0.171, 0.2401]], "relaxed_in": "r²SCAN", "starting_structure": "a calculated one from the Alexandria database"}, "values": {"magnetic_order": "ferrimagnetic", "kind_of_order_is_decided_in_this_method": false, "net_moment_μB_per_formula_unit": 2.0, "magnetisation_T": 0.11, "site_moments_μB": {"Ag": -0.32, "Pu": 3.5, "F1": -0.16, "F2": -0.04}, "spin_polarisation_at_fermi_level_percent": 100, "whole_band_gap_of_the_insulating_spin_eV": 2.88, "with_spin_orbit": {"sizes_of_spin_moments_μB": {"Ag": 0.29, "Pu": 3.26, "F": {"from": 0.04, "to": 0.15}}, "net_spin_moment_μB_per_formula_unit": 1.91}, "without_it_on_the_same_k_points": {"sizes_of_spin_moments_μB": {"Ag": 0.32, "Pu": 3.5, "F": {"from": 0.04, "to": 0.16}}, "net_spin_moment_μB_per_formula_unit": 2.0}, "list_of_orders": [{"order": "parallel spins on Pu with Ag opposed", "energy_meV_per_magnetic_atom": 0}, {"order": "spins opposed in none of the Pu–Pu pairs at 5.52 Å and all at 6.77 Å", "energy_meV_per_magnetic_atom": 28}, {"order": "spins opposed in all of the Pu–Pu pairs at 5.52 Å and half at 6.77 Å", "energy_meV_per_magnetic_atom": 63}, {"order": "spins opposed in none of the Pu–Pu pairs at 5.52 Å and half at 6.77 Å", "energy_meV_per_magnetic_atom": 152}]}, "ground_state": {"method": "r²SCAN", "program": "dft", "energy_above_hull_meV_per_atom": 21}, "notes_on_the_results": {"notes": ["By their coarse meshes of k-points, the list's energies can be several meV off.", "The magnetic order is undecided, since the lowest states are too close to rank with confidence. One of them has opposed spins and no net moment, and the values are for another.", "This is the lowest state found from 14 collinear starts. The list's distances and energies, per Pu, are from rougher runs with fewer k-points, on the structure relaxed from parallel spins. With the two compared states relaxed and with the full k-points, the best other state whose large spins aren't parallel lies 2.5 meV per Pu higher. The list leaves out further states, from +123 up.", "The ground state's Fermi level lies about 0.2 eV below a gap of about 1.0 eV, with 2 holes between them for every 15 atoms. It is a half-metal, with its gap in the minority spin. r²SCAN puts the filled 5f levels of plutonium too high and the empty ones too low, which can close a gap, and then makes its magnetic order and spin polarisation unreliable.", "Spin–orbit coupling takes the ground state's density of states at the Fermi level from 0.49 to 0.66 per eV per atom. So large a change may come from a sharp peak, and is then unreliable."]}}